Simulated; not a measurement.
{"formula": "LaZnInS3", "space_group": "Pnma", "property": "electric field gradients and quadrupole couplings", "method": {"name": "r²SCAN", "program": "dft", "known_error": "In our tests on 74 crystals, 83 quadrupole couplings of various elements lay typically 10% from the measured ones, and within 25% four times in five, though small ones can be far off."}, "notes": ["The gradients are for atoms at rest. Vzz is the tensor's principal value of largest size. A coupling is the size of eQVzz/h, for the isotope's tabulated quadrupole moment Q (Stone, IAEA, INDC(NDS)-0833, 2021). A site's number counts its element's sites in the structure's order.", "Spin–orbit coupling is left out, which can move the gradients at and beside In. In our tests it moved some heavy elements' by next to nothing, and Bi's in Bi₂Se₃ by over half.", "The remaining notes are on the crystal's structure and ground state.", "The gap in r²SCAN is typically 20 to 30% too narrow, by our tests."], "caution": "Some of these results are doubtful; see the notes after them.", "values": {"sites": {"La": {"Vzz_1e21_V_per_m2": 5.91, "asymmetry": 1.0, "isotope": "139La", "quadrupole_coupling_size_MHz": 29.4, "highest_NQR_line_MHz": 5.63}, "Zn": {"Vzz_1e21_V_per_m2": -4.35, "asymmetry": 0.79, "isotope": "67Zn", "quadrupole_coupling_size_MHz": 12.8, "highest_NQR_line_MHz": 3.51}, "In": {"Vzz_1e21_V_per_m2": -2.57, "asymmetry": 0.1, "Vzz_axis": "at 16° to its shortest bond (to S)", "isotope": "115In", "quadrupole_coupling_size_MHz": 48.0, "highest_NQR_line_MHz": 7.99}, "S1": {"Vzz_1e21_V_per_m2": 5.02, "asymmetry": 0.26, "isotope": "33S", "quadrupole_coupling_size_MHz": 8.42, "highest_NQR_line_MHz": 4.26}, "S2": {"Vzz_1e21_V_per_m2": 7.6, "asymmetry": 0.31, "isotope": "33S", "quadrupole_coupling_size_MHz": 12.7, "highest_NQR_line_MHz": 6.48}, "S3": {"Vzz_1e21_V_per_m2": 5.24, "asymmetry": 0.63, "isotope": "33S", "quadrupole_coupling_size_MHz": 8.79, "highest_NQR_line_MHz": 4.68}}}, "structure": {"cell": {"a": 11.442, "b": 4.228, "c": 12.042}, "sites": [["La", "4c", 0.0188, 0.25, 0.1733], ["Zn", "4c", 0.2494, 0.25, 0.805], ["In", "4c", 0.1583, 0.25, 0.5199], ["S", "4c", 0.1074, 0.25, 0.9407], ["S", "4c", 0.2815, 0.25, 0.2072], ["S", "4c", 0.4481, 0.25, 0.8387]], "relaxed_in": "r²SCAN", "starting_structure": "a calculated one from the Open Quantum Materials Database"}, "ground_state": {"method": "r²SCAN", "program": "dft", "energy_above_hull_meV_per_atom": 100, "magnetic_order": "none"}, "notes_on_the_results": {"notes": ["Among the atoms of In, Vzz lies along 2 different directions.", "By Löwdin's projections, In's p orbital along the axis of Vzz holds 0.36 electrons, and the two across it 0.31 each on average. These counts move charge from anions to cations, so they compare only between sites with like neighbours, and to about 0.03 electron. In our tests an imbalance of under 0.2 electron followed the gradient poorly.", "Where the asymmetry is near 1, Vzz's sign and axis say little."]}, "run_times": {"this_property": ["r²SCAN single point with electric field gradients (24 atoms, 84 k-points): 15 s on 16 vCPUs (AMD EPYC).", "r²SCAN single point (24 atoms, 84 k-points): 20 s on 16 vCPUs (AMD EPYC).", "Together these used 9.3 vCPU-minutes."]}}